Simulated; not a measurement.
{"formula": "ZnCoGeO4", "space_group": "Cmcm", "property": "refractive index and optical absorption", "method": {"name": "r²SCAN+U by independent particles, moved to HSE06's gap, without excitons, local fields, phonons or spin–orbit coupling", "program": "dft", "known_error": "We have no test on magnets, and in our tests on 54 other crystals with direct gaps over 1.2 eV, it missed the refractive index measured below the gap by 3% on average."}, "notes": ["In a magnet one shift for all transitions is crude, and those within an ion's own shell, which colour many such crystals, are missing.", "The onsets share the error of HSE06's gap. In our tests on 44 magnetic insulators of 3d metals, HSE06 missed the measured gap, mostly an edge of absorption, by 0.7 eV on average, and was usually too wide.", "The remaining notes are on the crystal's structure and ground state.", "In our tests on oxides, the gap in r²SCAN with a U missed measured ones by 0.5 eV on average, and was about as often too wide as too narrow.", "r²SCAN+U can choose the wrong magnetic order, or give one to a crystal that really has none."], "caution": "The crystal's structure or ground state is in some doubt; see the notes after the results.", "structure": {"cell": {"a": 5.676, "b": 8.795, "c": 6.194}, "sites": [["Zn", "4c", 0, 0.337, 0.25], ["Co", "4a", 0, 0, 0], ["Ge", "4c", 0, 0.6507, 0.25], ["O", "8f", 0, 0.2338, 0.5213], ["O", "8g", 0.2361, 0.5158, 0.25]], "relaxed_in": "r²SCAN+U (U = 2.3 eV on Co)", "starting_structure": "a calculated one from the Alexandria database"}, "values": {"refractive_index_at_long_wavelengths": 1.94, "electronic_permittivity": 3.75, "refractive_index_at_589_nm": 1.98, "refractive_index_at_589_nm_by_polarisation": {"along a": 1.94, "along b": 2.02, "along c": 1.98}, "birefringence_at_long_wavelengths": 0.075, "birefringence_at_589_nm": 0.077, "abbe_number": 28, "onset_of_direct_absorption_at_1_per_μm_eV": 3.76, "onset_above_band_gap_eV": 1.0, "onset_of_direct_absorption_at_10_per_μm_eV": 4.56, "direct_absorption_at_589_nm_per_μm": 0, "efficiency_of_an_ideal_solar_cell_0.5_μm_thick_by_direct_absorption_percent": 0.8}, "ground_state": {"method": "r²SCAN+U", "program": "dft", "energy_above_hull_meV_per_atom": 66, "magnetic_order": "antiferromagnetic"}, "notes_on_the_results": {"notes": ["Every transition is moved up by 0.78 eV, which makes the least direct gap 2.84 eV, as in HSE06. The band gap in HSE06 is 2.76 eV, and without phonons nothing is absorbed between the two.", "The transition across r²SCAN+U's least direct gap is forbidden or nearly so: its Kane energy 2|p|²/m is under 0.01 eV. The first transition at that point whose mean Kane energy is 1 eV or more lies 0.95 eV higher.", "Direct absorption that is under 1 per μm, but can still matter in a thick piece, begins at the least direct gap of 2.84 eV.", "Some polarisation reaches 1 per μm at 3.66 eV, and at 3.82 eV all of them do, a spread of 0.16 eV. By axis, it is first reached at 3.76 eV along a, 3.67 eV along b and 3.82 eV along c.", "Up to 10 eV, the mean ε₂, smoothed by 0.1 eV, has a peak of 2.2 at 5.6 eV.", "Sunlight (AM1.5G) offers 3.5 mA/cm² above the band gap of 2.76 eV, of which a film 500 nm thick on a mirror, with no reflection at its front, absorbs 0.4 by direct transitions. With only the radiative loss of a perfect absorber with that gap, a film's efficiency would be 0.8%.", "The remaining notes are on the crystal's structure and ground state.", "The crystal lies 66 meV per atom above another structure of this formula, one from OQMD in space group P4_122."]}, "run_times": {"this_property": ["HSE06 single point with band energies (28 atoms, 24 k-points, bands at 4 k-points, spin-polarised): 2.2 min on 16 vCPUs (Intel Xeon).", "r²SCAN+U single point with independent-particle optics (28 atoms, 126 k-points, 227 bands, k·p interpolation between the k-points, spin-polarised): 2.4 min on 16 vCPUs (Intel Xeon).", "r²SCAN+U single point with independent-particle optics (28 atoms, 126 k-points, 1 k-point for the optics, 58 empty bands, spin-polarised): 98 s on 16 vCPUs (Intel Xeon).", "Together these used 1.7 vCPU-hours."]}}